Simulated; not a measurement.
{"formula": "Sc3NiRu2", "space_group": "Cmmm", "property": "orbital make-up of the electronic states", "method": {"name": "r²SCAN, with Löwdin's projections of the states", "program": "our DFT code", "known_error": "In our tests on 61 crystals, our DFT code and VASP agreed within 0.05 eV on a centre and 1 point on a share nine times in ten, but another choice of orbitals often changes a share by 10 to 60% of itself, and typically moves a centre by 0.1 eV, or by 0.3 for an early metal's d and 0.7 for a metal's p."}, "notes": ["Our DFT code projects the states on free atoms' orbitals, made orthogonal by Löwdin's method, and our own script averages over energy, so counts and shares are approximate.", "A shell's centre is the mean energy of the middle 80% of its filled states, over all its element's atoms, and its marks are the means around their 10% and 90% points. Its count includes its share of the bonds, so a formally empty shell has one too.", "Energies are from the Fermi level, and states are counted down to −12 eV, or −17 for Sc 3d. A shell may have gaps between its marks, so its centre is a mean and needn't be a level. Weight in a distant band can pull a mark far out, and the centre too.", "Densities of states are of both spins, and are converged to about 5%, except beside narrow peaks and in dips. Those at the Fermi level are averaged over about 0.1 eV, so beside a steep edge they take in its tail.", "The rest of the states lies in shells that aren't named, such as most elements' outer s, or in no orbital, as between the atoms. Most metals' empty p shells aren't projected on, so their neighbours' counts and shares take in part of that weight.", "The d shell of Sc is wide enough to take in part of the neighbours' states, so its weight in the filled states and at the Fermi level can be too high."], "structure": {"cell": {"a": 4.488, "b": 13.394, "c": 3.203}, "sites": [["Sc", "2a", 0, 0, 0], ["Sc", "4i", 0, 0.3318, 0], ["Ni", "2c", 0.5, 0, 0.5], ["Ru", "4j", 0, 0.1642, 0.5]], "relaxed_in": "r²SCAN", "starting_structure": "a calculated one from the Alexandria database"}, "values": {"filled_shells": {"Sc 3d": {"electrons_per_atom": 1.8, "centre_eV": -1.92, "lower_mark_eV": -3.3, "upper_mark_eV": -0.5}, "Ni 3d": {"electrons_per_atom": 8.9, "centre_eV": -1.82, "lower_mark_eV": -2.6, "upper_mark_eV": -1.0}, "Ru 4d": {"electrons_per_atom": 7.6, "centre_eV": -1.83, "lower_mark_eV": -3.1, "upper_mark_eV": -0.7}}, "states_at_the_fermi_level_per_eV_per_atom": 0.44, "mean_states_per_eV_per_atom_in_ranges_from_the_fermi_level": {"−1.5 to 0 eV": 1.31, "−0.3 to 0 eV": 0.53, "0 to 0.3 eV": 0.36, "0 to 1.5 eV": 0.47}, "shares_at_the_fermi_level_percent": {"Sc 3d": 42, "Ru 4d": 19, "Ni 3d": 10, "the rest": 29}, "states_at_the_fermi_level_per_eV_per_atom_of_its_element": {"Sc 3d": 0.37, "Ni 3d": 0.27, "Ru 4d": 0.26}}, "ground_state": {"method": "r²SCAN", "program": "our DFT code", "energy_above_hull_meV_per_atom": 0, "magnetic_order": "none"}, "notes_on_the_results": {"notes": ["Within 1.5 eV of the Fermi level the density of states, per eV and atom and averaged over about 0.1 eV, is highest (2.20) at the lower end of that range. Within 1.5 eV of the Fermi level it is lowest (0.27) at +0.40 eV."]}, "run_times": {"this_property": ["Our DFT code, r²SCAN single point with density of states (6 atoms, 704 k-points, 5,120-point k-mesh for the density of states): 22 s on 16 vCPUs (AMD EPYC)."]}}